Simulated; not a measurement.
{"film": "amorphous Ta₂O₅", "gas": "Ar", "method": "Plane-wave PAW DFT in VASP 6.6.1, at Γ, in fixed periodic cells with one neutral molecule or atom of the gas. The learned potential PET-MAD-S 1.6, with D3, proposed the sites and paths, and chose the optimiser's steps. Any structure here was then relaxed on r²SCAN+rVV10's own forces, with a cutoff of 400 eV and VASP's standard PAW datasets for most non-metals. Those settings also gave the vibrations, and leave multiple bonds such as N₂'s about 1% too long. Energies are single points at those structures, with more accurate datasets and a cutoff of 600 eV, in r²SCAN+rVV10, rev-vdW-DF2, PBE0-D3(BJ) and r²SCAN. The last lacks long-range dispersion, and any of them may prefer another site or path than the first's. Spin is assumed to be absent. Energies have no zero-point or thermal term, unless they say so.", "cells": "The film is modelled by 6 periodic cells, with no surface, which were chosen from 8 for a low energy and a wide gap. First the learned potential PET-MAD-S 1.6 quenched them from the melt at a median of about 70 K/ps, with springs to keep hot anions from pairing. r²SCAN, in an earlier build of our DFT code, then aged each by keeping whichever of over 100 local disturbances lowered it, and r²SCAN+rVV10 relaxed it to zero stress. This case tried 5 of them, with their atoms relaxed again in VASP.", "check_against_measurements": "This case has no verdict of its own. r²SCAN+rVV10's medians, with zero-point energy, were compared with measurements by marks that were set beforehand. For He, Ne, H₂, O₂, Ar and N₂ in plain, melt-quenched amorphous SiO₂ they're 0.07 eV from silica glass's heats of solution on average, and five bind too strongly. That passes the mark of 0.1 eV, but is 64% of their mean size, so it shows little more than that they're small. SiO₂ of ordinary density that was built by bond switching does the same.", "known_errors": "These are in r²SCAN+rVV10, with percentages of the values' mean size. A case's cells scatter by 0.12 eV (33%) on average, as a standard deviation, so a median of five is itself rough. In cells of 22 films, nearly all of light elements, eight k-points, relaxing at the final settings, or single points in a second code (our DFT code) each moved the value by at most 0.006 eV (under 2%) on average, as did eight copies of the cell with one molecule, in the learned potential. A harder search from another seed found a site more than 0.05 eV lower in 1 of 30 cells, by 0.38 eV (57% of that one).", "film_alone": {"atoms_in_a_cell": {"O": 75, "Ta": 30}, "density_g_per_cm3": 7.72, "median_gap_at_Γ_eV": {"r²SCAN+rVV10": 3.7, "rev-vdW-DF2": 3.28, "PBE0-D3(BJ)": 5.52, "r²SCAN": 3.71}}, "definitions": "A cell's energy of solution is that of moving one molecule or atom from the vacuum to the lowest site found in that cell, and is negative where it binds. The gas has to stay whole, with no new covalent bond, though it may bind to a metal's ion, and H₂O, NH₃, HF and H₂ to any cation. The potential relaxed it from dozens of starts in each cell, and r²SCAN+rVV10 from the lowest few of those. A real film also has rare sites that cells so small lack, which could hold the first of a gas more tightly. The gas's vibrations are harmonic, with the film held. One whose force constant is negative or under 0.05 eV/Å² is listed as soft, and is raised to that wherever it's used. The film's strain energy is that of its atoms as they stand, with the gas taken away, minus the relaxed film's. Two of the film's atoms count as bonded up to 0.33 Å beyond their covalent radii's sum, but not a metal to a metal, Si or Ge, nor two cations that only share an edge. A bond is listed as broken or made only if their distance also changes by more than 0.5 Å.", "cells_with_a_value": 5, "median_energy_of_solution_eV": {"r²SCAN+rVV10": 0.17, "rev-vdW-DF2": 0.29, "PBE0-D3(BJ)": 0.31, "r²SCAN": 0.49}, "methods_with_dispersion_agree": {"on_the_sign": true, "spread_eV": 0.14, "as_a_percent_of_r²SCAN+rVV10's": 82}, "r²SCAN+rVV10's_median_with_the_gas's_zero-point_energy_eV": 0.19, "by_cell": {"cell 1": {"energy_above_the_free_gas_eV": {"r²SCAN+rVV10": 0.17, "rev-vdW-DF2": 0.29, "PBE0-D3(BJ)": 0.31, "r²SCAN": 0.49}, "r²SCAN+rVV10": {"zero-point_energy_above_the_free_gas's_eV": 0.03, "gas's_wavenumbers_per_cm": [100, 120, 190], "nearest_contacts_Å": "Ar···O 2.76, Ar···O 2.78, Ar···O 2.86, Ar···O 2.97, Ar···O 3.07, Ar···O 3.10", "gas's_Bader_charge": 0.0, "from_its_centre_to_the_untouched_film's_nearest_atom_Å": 2.59, "film's_largest_move_Å": "O 0.18", "film's_strain_energy_eV": 0.11, "film's_bonds_changed": "none", "film's_atoms_within_4_Å_of_that_centre": "O -1.29 -2.03 -1.36; O 1.07 2.57 -0.04; O 0.32 1.32 2.52; O 2.83 -0.81 -0.42; O -2.26 0.52 -2.01; O 1.62 -1.34 2.28; O -1.52 2.60 0.95; O -0.35 -2.75 1.70; O 1.45 -1.74 -2.34; Ta -2.96 -0.94 -1.10; O -2.70 -1.92 0.58; O -0.63 2.60 -2.07; O -2.55 0.55 2.16; O 2.77 1.04 1.86; Ta -1.42 -3.32 0.29; O 2.28 0.98 -2.66; Ta 3.29 -0.90 1.30; Ta -0.68 3.57 -0.37; Ta -1.39 2.10 2.86; Ta 1.69 0.42 3.46; Ta -0.04 -2.83 -2.73"}}, "cell 2": {"energy_above_the_free_gas_eV": {"r²SCAN+rVV10": 0.64, "rev-vdW-DF2": 0.79, "PBE0-D3(BJ)": 0.71, "r²SCAN": 0.97}, "r²SCAN+rVV10": {"zero-point_energy_above_the_free_gas's_eV": 0.03, "gas's_wavenumbers_per_cm": [120, 170, 210], "nearest_contacts_Å": "Ar···O 2.63, Ar···O 2.69, Ar···O 2.78, Ar···O 2.79, Ar···O 2.79, Ar···O 2.96", "gas's_Bader_charge": 0.0, "from_its_centre_to_the_untouched_film's_nearest_atom_Å": 2.35, "film's_largest_move_Å": "O 0.30", "film's_strain_energy_eV": 0.24, "film's_bonds_changed": "none", "film's_atoms_within_4_Å_of_that_centre": "O -0.14 -2.45 0.94; O -2.26 1.23 -0.78; O 0.93 -1.04 -2.41; O -0.02 2.73 -0.59; O 2.47 1.22 0.46; O -2.47 -0.86 1.37; O 0.84 0.53 2.90; O 2.84 -1.02 -0.61; O -1.74 1.81 2.13; Ta 1.73 2.95 0.04; Ta -2.13 -2.68 0.89; O 0.98 2.87 1.95; Ta 1.02 -2.80 2.29; O 2.54 -1.55 2.30; O -3.14 -1.91 -0.82; O -1.71 -1.27 -3.14; Ta -0.31 2.04 3.22; Ta 3.66 0.67 -1.00; O 2.59 2.25 -1.76; Ta -1.87 3.19 -1.10; Ta 0.00 -0.36 -3.86; Ta 2.53 -2.10 -2.11"}}, "cell 3": {"energy_above_the_free_gas_eV": {"r²SCAN+rVV10": 0.23, "rev-vdW-DF2": 0.39, "PBE0-D3(BJ)": 0.36, "r²SCAN": 0.54}, "r²SCAN+rVV10": {"zero-point_energy_above_the_free_gas's_eV": 0.03, "gas's_wavenumbers_per_cm": [90, 140, 180], "nearest_contacts_Å": "Ar···O 2.74, Ar···O 2.89, Ar···O 2.89, Ar···O 2.95, Ar···O 3.09, Ar···O 3.10", "gas's_Bader_charge": -0.01, "from_its_centre_to_the_untouched_film's_nearest_atom_Å": 2.51, "film's_largest_move_Å": "O 0.25", "film's_strain_energy_eV": 0.15, "film's_bonds_changed": "none", "film's_atoms_within_4_Å_of_that_centre": "O 0.11 0.75 2.63; O -1.00 -2.02 -1.81; O -1.70 1.67 -1.64; O 2.03 -1.98 -0.81; O 1.05 1.96 -2.14; O -2.00 2.12 1.03; O 3.13 0.38 -0.54; Ta -0.46 1.16 -2.97; O -1.02 -3.01 0.68; O 2.50 -0.51 2.10; O 0.60 -0.48 -3.31; Ta 0.76 -2.62 -2.20; Ta -0.95 2.26 2.55; O 0.38 -2.34 2.65; O -3.37 -1.22 -0.14; Ta 3.41 -1.37 0.41; Ta 1.04 -0.85 3.45; Ta -2.40 -2.73 -0.70; Ta 2.92 1.77 -1.68; O 0.37 3.40 1.87; O 2.54 3.02 -0.21"}}, "cell 4": {"energy_above_the_free_gas_eV": {"r²SCAN+rVV10": -0.03, "rev-vdW-DF2": 0.12, "PBE0-D3(BJ)": 0.04, "r²SCAN": 0.24}, "r²SCAN+rVV10": {"zero-point_energy_above_the_free_gas's_eV": 0.02, "gas's_wavenumbers_per_cm": [70, 110, 160], "nearest_contacts_Å": "Ar···O 2.92, Ar···O 2.93, Ar···O 2.93, Ar···O 2.96, Ar···O 3.01, Ar···O 3.14", "gas's_Bader_charge": 0.0, "from_its_centre_to_the_untouched_film's_nearest_atom_Å": 2.82, "film's_largest_move_Å": "O 0.20", "film's_strain_energy_eV": 0.07, "film's_bonds_changed": "none", "film's_atoms_within_4_Å_of_that_centre": "O 0.34 -1.91 -2.18; O 0.14 0.24 2.91; O -1.50 1.85 1.70; O 2.73 0.75 0.87; O -1.02 0.75 -2.73; O -2.15 -2.02 -1.07; Ta -1.43 -1.03 -2.61; O 2.17 -2.20 1.13; O -1.30 2.92 -0.97; Ta 3.46 -0.92 0.37; O -0.10 -3.64 -0.09; O 2.60 2.12 -1.50; Ta -1.76 0.77 3.26; Ta -2.36 3.12 0.62"}}, "cell 5": {"energy_above_the_free_gas_eV": {"r²SCAN+rVV10": -0.35, "rev-vdW-DF2": -0.27, "PBE0-D3(BJ)": -0.29, "r²SCAN": -0.07}, "r²SCAN+rVV10": {"zero-point_energy_above_the_free_gas's_eV": 0.01, "gas's_wavenumbers_per_cm": [60, 70, 90], "nearest_contacts_Å": "Ar···O 3.23, Ar···O 3.24, Ar···O 3.26, Ar···O 3.33, Ar···O 3.34, Ar···O 3.34", "gas's_Bader_charge": 0.0, "from_its_centre_to_the_untouched_film's_nearest_atom_Å": 3.22, "film's_largest_move_Å": "O 0.03", "film's_strain_energy_eV": 0.0, "film's_bonds_changed": "none", "film's_atoms_within_4_Å_of_that_centre": "O -2.06 -0.97 -2.29; O -2.07 -2.20 1.17; O 1.74 0.64 -2.68; O 0.99 3.17 0.19; O -3.30 0.47 0.15; O 0.11 2.25 2.47; O 2.83 -1.64 0.70; O 2.80 1.18 1.56; O 1.57 -2.51 -1.80; O -1.50 1.47 -3.00; O -2.27 2.97 -0.54; O -1.27 -3.46 -0.91; Ta 1.80 2.77 1.87; O 0.63 -3.70 0.69; Ta 2.21 -3.19 -0.13; O 3.79 0.46 -0.87; Ta 0.27 1.48 -3.64; Ta -3.71 -1.33 0.38"}}}, "run_times": ["r²SCAN+rVV10 relaxation and vibrations of the free gas, in VASP (1 atoms): 98 s on 16 vCPUs (Intel Xeon).", "single points in r²SCAN+rVV10, then rev-vdW-DF2, then r²SCAN, then PBE0-D3(BJ), in VASP, 16 runs (1 to 106 atoms): 177 to 5,614 s each on 16 vCPUs (AMD EPYC, Intel Xeon).", "r²SCAN+rVV10 relaxation of the film alone, in VASP, 10 runs (105 atoms): 457 to 7,002 s each on 16 vCPUs (AMD EPYC, Intel Xeon).", "the search for sites and paths with the learned potential PET-MAD-S 1.6, 5 runs (106 atoms): 1,320 to 9,387 s each on 16 vCPUs (AMD EPYC).", "r²SCAN+rVV10 relaxation of the gas at a site, in VASP, 11 runs (106 atoms): 272 to 595 s each on 16 vCPUs (AMD EPYC, Intel Xeon).", "r²SCAN+rVV10 search for the saddle at a top, in VASP, 29 runs (106 atoms): 589 to 6,451 s each on 16 vCPUs (AMD EPYC, Intel Xeon).", "r²SCAN+rVV10 relaxations from both sides of the highest top, in VASP, 5 runs (106 atoms): 1,996 to 4,314 s each on 16 vCPUs (AMD EPYC, Intel Xeon).", "single points in r²SCAN+rVV10, in VASP, 10 runs (105 atoms): 368 to 734 s each on 16 vCPUs (AMD EPYC, Intel Xeon).", "r²SCAN+rVV10 vibrations of the gas in the held film, in VASP, 10 runs (106 atoms): 607 to 1,056 s each on 16 vCPUs (AMD EPYC, Intel Xeon)."]}